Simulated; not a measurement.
{"formula": "LiScPdGe", "space_group": "F-43m", "property": "band gap", "method": {"name": "HSE06, without phonons or spin–orbit coupling, but for the values that name the coupling", "program": "dft", "known_error": "In our tests on nine compounds of Pd, Pt or Ir without moments, none an oxide, fluoride or chloride, HSE06 missed the measured gap by 0.3 eV on average, either way."}, "notes": ["HSE06's band edges were sought on its k-mesh, at points where the ground state's bands lie at or near their edges, and where its own levels pointed to a narrower gap. So a place that symmetry doesn't fix is usually taken from those bands, and is only rough.", "Coordinates of k are in the reciprocal axes of the conventional cell."], "structure": {"cell": {"a": 6.253}, "sites": [["Li", "4a", 0, 0, 0], ["Sc", "4c", 0.25, 0.25, 0.25], ["Pd", "4b", 0.5, 0.5, 0.5], ["Ge", "4d", 0.75, 0.75, 0.75]], "relaxed_in": "r²SCAN", "starting_structure": "a calculated one from the Open Quantum Materials Database"}, "values": {"band_gap_eV": 0.79, "gap_type": "indirect", "valence_top_at": "near k = (0.22, 0.22, 0)", "conduction_bottom_at": "near k = (0.44, 0, 0)", "least_direct_gap_eV": 1.29, "least_direct_gap_at": "near k = (0.26, 0.16, 0)", "band_gap_with_spin_orbit_eV": 0.79}, "ground_state": {"method": "r²SCAN", "program": "dft", "energy_above_hull_meV_per_atom": 0, "band_gap_eV": 0.68, "magnetic_order": "none"}, "notes_on_the_results": {"notes": ["Spin–orbit coupling doesn't change the gap in r²SCAN on this structure, and so is taken not to change HSE06's."]}, "run_times": {"this_property": ["HSE06 single point with band energies (4 atoms, 6×6×6 k-mesh, bands at 3 k-points): 9 s on 16 vCPUs (Intel Xeon).", "r²SCAN+SOC single point with band energies (4 atoms, 6×6×6 k-mesh, with a search for the band edges over many further k-points): 9 s on 4 vCPUs (AMD EPYC).", "Together these used 3.0 vCPU-minutes.", "Of these, the runs added for a study of the band edges with spin–orbit coupling (methods run: r²SCAN+SOC) used 36 vCPU-seconds.", "A calculation may also rest on runs that weren't added for it."]}}